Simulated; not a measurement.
{"formula": "Zr4Co3Rh", "space_group": "Pm", "property": "magnetic ground state among collinear orders", "method": {"name": "r²SCAN", "program": "dft", "known_error": "On metals of V to Ni other than oxides and halides in our tests, it told rightly whether a magnet has a net moment or is an antiferromagnet in 82 of 96, made strong magnets' net moments 14% too large on average, and gave moments to 13 of 22 that have no magnetic order. Its competing phases and elements may have used any of our builds. Put on one zero, their energies agreed within 0.13 meV per atom in nine of ten, but about one magnetic run in fifty ended in another state."}, "notes": ["The moments are spins alone, and a site's is that within a sphere whose radius is about 0.4 of its atom's shortest bond.", "A label such as Zr2 counts that element's sites, in the structure's order.", "Moments that are too large can reverse the polarisation's sign, as they do in iron.", "r²SCAN puts the magnetic metals Cr, Fe and Co too low in energy beside many of their compounds, so one that has been made can seem unstable, most of all where that element is among its competing phases.", "In our tests r²SCAN made most magnetic metals' net moments too large, a few by over half. A weak moment can be several times too large, and even a large one may not be real."], "caution": "Some of these results are doubtful; see the notes after them.", "values": {"magnetic_order": "ferrimagnetic", "kind_of_order_is_decided_in_this_method": true, "net_moment_μB_per_formula_unit": 0.14, "magnetisation_T": 0.012, "site_moments_μB": {"Zr2": -0.04, "Zr3": -0.1, "Zr4": -0.04, "Co1": 0.67, "Co2": 0.9, "Co3": -0.92, "Rh": -0.07}, "spin_polarisation_at_fermi_level_percent": -3, "list_of_orders": [{"order": "the ground state's order (spins opposed in all of the Co1–Co3 pairs at 2.76 Å, none of the Co1–Co2 pairs at 3.16 Å and all of the Co2–Co3 pairs at 4.15 Å)", "energy_meV_per_magnetic_atom": 0}, {"order": "spins opposed in all of the Co1–Co3 pairs at 2.76 Å, half of the Co1–Co2 pairs at 3.16 Å and all of the Co2–Co3 pairs at 4.15 Å", "energy_meV_per_magnetic_atom": 5.9}, {"order": "spins opposed in none of the Co1–Co3 pairs at 2.76 Å, none of the Co1–Co2 pairs at 3.16 Å and all of the Co2–Co3 pairs at 4.15 Å", "energy_meV_per_magnetic_atom": 6.9}]}, "structure": {"cell": {"a": 5.133, "b": 4.313, "c": 6.047, "beta": 90.83}, "sites": [["Zr", "1a", 0, 0, 0], ["Zr", "1a", 0.2354, 0, 0.5149], ["Zr", "1b", 0.507, 0.5, 0.1501], ["Zr", "1b", 0.7204, 0.5, 0.6593], ["Co", "1a", 0.5223, 0, 0.8788], ["Co", "1a", 0.7, 0, 0.3801], ["Co", "1b", 0.2045, 0.5, 0.7863], ["Rh", "1b", 0.0252, 0.5, 0.2868]], "relaxed_in": "r²SCAN", "starting_structure": "a calculated one from the Open Quantum Materials Database"}, "ground_state": {"method": "r²SCAN", "program": "dft", "energy_above_hull_meV_per_atom": 104}, "notes_on_the_results": {"notes": ["By their coarse meshes of k-points, the list's energies can be several meV off.", "The polarisation is averaged over about 0.1 eV, and is negative since it favours the minority spin.", "Spins are opposed in all of the Co1–Co3 pairs at 2.76 Å and in none of the Co1–Co2 pairs at 3.16 Å.", "This is the lowest state found from 24 collinear starts. The list's distances and energies, per Co, are from rougher runs with fewer k-points, on the structure relaxed from parallel spins. Some spins of a parallel start turned over by themselves, so there is no relaxed parallel state to compare with. The list leaves out further states, from +10.4 up."]}}